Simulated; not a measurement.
{"formula": "K3Ce2ZrSe6", "space_group": "C2/m", "property": "relaxed structure and formation energy", "method": {"name": "r²SCAN+rVV10", "program": "dft", "known_error": "On compounds with a large volume per atom in our tests, it missed measured formation enthalpies by 0.06 eV per atom and volumes by 1.7% on average. Its competing phases and elements may have used any of our builds. Put on one zero, their energies agreed within 0.13 meV per atom in nine of ten, but about one magnetic run in fifty ended in another state."}, "notes": ["A learned potential took the relaxation's first steps, and DFT finished it. No distortion of lower symmetry was looked for, except any that an order of spins or orbitals brings, so the crystal may be unstable against one.", "The hull is built from a list of measured and predicted phases of these elements, in the same method. Most of those were relaxed by a learned potential and then loosely by DFT, which in a few left the potential's cell as it was.", "In our tests the cohesive energies of 22 transition metals missed by 0.4 eV per atom on average, and a compound carries its elements' errors in proportion.", "A label such as K1 counts that element's sites, in the structure's order.", "The formation energy is relative to bcc K, fcc Ce, ω-Zr (lower in r²SCAN+rVV10 than its usual form) and trigonal Se.", "Our list of phases has no other structure of this formula, so none was compared.", "r²SCAN leaves the 4f electron of trivalent Ce at the Fermi level, which can make an insulator a metal. A partly filled 4f shell has several states in r²SCAN, and a calculation can end in one that is up to 0.1 eV per atom above the lowest.", "Its gap is called direct or indirect in the zone of the magnetic cell, which is twice as large as the crystal's primitive cell and folds its bands.", "Beside the open 4f shell of trivalent Ce, Eu or Yb, the gap in r²SCAN+rVV10 usually opens at the 4f levels, and was 4 to 8 times too narrow in our tests on five oxides.", "r²SCAN+rVV10 can choose the wrong magnetic order, or give one to a crystal that really has none.", "The moment on Ce is the spin alone, without the orbital moment, which opposes the spin and is usually larger."], "structure": {"cell": {"a": 7.378, "b": 12.601, "c": 7.943, "beta": 107.51}, "sites": [["K", "2a", 0, 0, 0], ["K", "4g", 0, 0.3304, 0], ["Ce", "4h", 0, 0.1707, 0.5], ["Zr", "2d", 0, 0.5, 0.5], ["Se", "4i", 0.2584, 0, 0.706], ["Se", "8j", 0.2304, 0.343, 0.7123]], "relaxed_in": "r²SCAN+rVV10", "before_relaxation": {"source": "a calculated one from the Alexandria database", "space_group": "C2/m", "cell": {"a": 7.302, "b": 12.652, "c": 8.108, "beta": 107.54}, "sites": [["K", "2a", 0, 0, 0], ["K", "4g", 0, 0.3307, 0], ["Ce", "4h", 0, 0.1663, 0.5], ["Zr", "2d", 0, 0.5, 0.5], ["Se", "4i", 0.2543, 0, 0.7077], ["Se", "8j", 0.2269, 0.3422, 0.7072]]}}, "values": {"formation_energy_eV_per_atom": -1.846, "energy_above_hull_meV_per_atom": 36, "cohesive_energy_eV_per_atom": 4.65, "band_gap_eV": 0.15, "gap_is_direct": false, "least_direct_gap_eV": 0.16, "density_g_per_cm3": 4.54, "volume_Å3_per_atom": 29.34, "magnetic_order": "antiferromagnetic", "kind_of_order_is_decided_in_this_method": true, "net_moment_μB_per_formula_unit": 0.0, "dimensions_of_bonding": 3, "is_polar": false, "nearest_neighbours_Å": {"Zr–Se": 2.76, "Ce–Se": 2.95, "K–Se": 3.22}, "neighbours": {"K1": "6 Se (4 at 3.22 and 2 at 3.43 Å) [KSe₆ octahedron, angles 76 to 104°]", "K2": "6 Se (2 at 3.24, 2 at 3.27 and 2 at 3.35 Å) [KSe₆ octahedron, angles 76 to 101°]", "Ce": "6 Se (2 at 2.95, 2 at 2.97 and 2 at 3.01 Å) [CeSe₆ octahedron, angles 81 to 95°]", "Zr": "6 Se (2 at 2.76 and 4 at 2.81 Å) [ZrSe₆ octahedron]", "Se1": "1 Zr at 2.76 Å, 2 Ce at 3.01 Å and 3 K (2 at 3.27 and 1 at 3.43 Å)", "Se2": "1 Zr at 2.81 Å, 2 Ce at 2.95 and 2.97 Å and 3 K (1 at 3.22, 1 at 3.24 and 1 at 3.35 Å)"}, "lowest_mixture_of_other_formulas": [{"formula": "KCeSe2", "space_group": "R-3m", "share_of_atoms": 0.667, "formation_energy_eV_per_atom": -2.028, "structure_is_by_analogy": true}, {"formula": "K2ZrSe3", "space_group": "C2/m", "share_of_atoms": 0.25, "formation_energy_eV_per_atom": -1.59, "structure_is_by_analogy": true}, {"formula": "ZrSe", "space_group": "P-6m2", "share_of_atoms": 0.083, "formation_energy_eV_per_atom": -1.592, "structure_is_from": "the Materials Project"}], "energy_above_that_mixture_meV_per_atom": 36}, "notes_on_the_results": {"notes": ["Through its 6 Se, Ce shares edges with 3 Ce and 3 Zr. Through its 6 Se, Zr shares edges with 6 Ce. That count leaves out K."]}, "run_times": {"relaxation_and_ground_state": ["The learned potential PET-MAD, first guess at the structure, which DFT may not use (12 atoms): 10 s on 4 vCPUs (AMD EPYC).", "r²SCAN+rVV10 single point (12 atoms, 30 k-points, spin-polarised): 4.1 min on 4 vCPUs (Intel Xeon).", "r²SCAN+rVV10 single point, 18 runs (spin-polarised): from 51 s (12 atoms, 135 k-points, light settings) to 12 min (24 atoms, 144 k-points) on 16 vCPUs, summing to 49 min.", "r²SCAN+rVV10 relaxation, 2 runs (spin-polarised, 6 steps): 5.8 min (12 atoms, 5×5×5 k-mesh) and 8.1 min (24 atoms, 30 k-points) on 16 vCPUs (Intel Xeon).", "r²SCAN+rVV10 single point, 4 runs (light settings): from 12 s (12 atoms, 135 k-points) to 3.1 min (48 atoms, 48 k-points, spin-polarised) on 16 vCPUs (Intel Xeon), summing to 8.6 min.", "r²SCAN+rVV10 single point with band energies, 3 runs (24 atoms, 144 k-points, spin-polarised): from 2.7 min (bands at 15 k-points) to 8.3 min (bands at 77 k-points) on 16 vCPUs, summing to 16 min.", "Together these used 24 vCPU-hours."]}}